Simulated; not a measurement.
{"formula": "MnTiWO6", "space_group": "P-31c", "property": "phonon spectrum", "method": {"name": "harmonic phonons by finite displacements in r²SCAN+U", "program": "Our DFT code for the forces and phonopy 4.13 for the interpolation, with our own scripts for the force constants and sums", "known_error": "In our tests of r²SCAN, 11 of 136 crystals with a measured structure had an imaginary mode, and in 7 crystals whose lowest mode was at 20i to 73i cm⁻¹, VASP's lay within 9 cm⁻¹ of it."}, "notes": ["The force constants are from frozen waves at 4 distinct wavevectors, on a superlattice that is at least 10 Å across.", "The LO–TO splitting is from Born charges and ε∞ found by perturbation theory in our DFT code with PBEsol+U, on the crystal as relaxed in PBEsol+U, with a U of 3.9 eV on Mn and 6.2 eV on W, so the longitudinal modes and the highest frequency are less sure than the rest.", "The zone's boundary is listed only where a wave doubles the cell.", "The dispersion's lines are in the reciprocal axes of the conventional cell, and run from Γ up to the wave that doubles the primitive cell. A point with * is interpolated, which is least sure for the lowest branches, and can make a real mode imaginary. At ζ = 0 the longitudinal modes have their shift for that direction.", "A negative frequency is an imaginary one.", "The values leave out spin–orbit coupling.", "The remaining notes are on the crystal's structure and ground state.", "In our tests on oxides of divalent Mn or Ni, the gap in r²SCAN with a U was mostly too narrow, by up to 1.8 eV.", "r²SCAN+U can choose the wrong magnetic order, or give one to a crystal that really has none."], "caution": "Some of these results are doubtful; see the notes after them.", "structure": {"cell": {"a": 5.079, "c": 9.189}, "sites": [["Mn", "2b", 0, 0, 0], ["Ti", "2c", "1/3", "2/3", 0.25], ["W", "2d", "2/3", "1/3", 0.25], ["O", "12i", 0.006, 0.3613, 0.6363]], "relaxed_in": "r²SCAN+U (U = 1.7 eV on Mn, 1.4 eV on Ti and 3 eV on W)", "starting_structure": "a calculated one from the Alexandria database"}, "values": {"has_imaginary_modes": true, "most_imaginary_frequency_cm-1": -86, "most_imaginary_at": "Γ", "highest_frequency_cm-1": 797, "optical_frequencies_at_gamma_cm-1": [-86, -84, 75, 75, 132, 147, 147, 170, 176, 176, 214, 214, 217, 234, 234, 235, 235, 260, 260, 284, 308, 350, 354, 354, 355, 355, 375, 422, 422, 436, 436, 445, 449, 465, 465, 473, 473, 570, 576, 576, 593, 593, 636, 636, 646, 646, 648, 648, 709, 786, 787], "frequencies_at_zone_boundary_cm-1": {"A": [-82, -82, 48, 48, 48, 48, 87, 87, 164, 164, 164, 164, 225, 225, 225, 225, 225, 225, 246, 246, 246, 246, 293, 293, 354, 354, 354, 354, 365, 365, 431, 431, 431, 431, 451, 451, 468, 468, 468, 468, 584, 584, 584, 584, 642, 642, 642, 642, 648, 648, 708, 708, 786, 786], "M": [32, 42, 67, 94, 103, 119, 137, 145, 151, 163, 170, 170, 177, 184, 203, 214, 220, 227, 243, 252, 292, 307, 313, 317, 318, 322, 340, 343, 393, 408, 411, 425, 442, 451, 463, 473, 486, 486, 524, 534, 560, 564, 599, 604, 617, 629, 650, 656, 659, 684, 688, 712, 792, 793], "L": [38, 38, 80, 80, 108, 108, 150, 150, 159, 159, 163, 163, 184, 184, 205, 205, 217, 217, 255, 255, 303, 303, 309, 309, 320, 320, 340, 340, 400, 400, 421, 421, 446, 446, 468, 468, 486, 486, 525, 525, 567, 567, 600, 600, 632, 632, 644, 644, 674, 674, 699, 699, 792, 792]}, "dispersion_cm-1": {"(ζ, 0, 0)": {"ζ = 0": [-86, -84, 0, 0, 0, 75, 75, 132, 147, 149, 169, 176, 181, 214, 217, 217, 234, 235, 235, 260, 260, 284, 308, 338, 350, 354, 355, 355, 375, 387, 422, 436, 436, 445, 449, 465, 465, 469, 473, 570, 573, 576, 576, 593, 636, 636, 640, 646, 648, 648, 709, 736, 786, 787], "ζ = 1/4*": [-50, -25, 58, 62, 80, 110, 114, 126, 151, 157, 161, 167, 172, 190, 200, 205, 226, 245, 252, 256, 292, 302, 310, 328, 335, 348, 349, 352, 389, 397, 411, 424, 446, 449, 453, 472, 475, 486, 489, 548, 566, 577, 583, 592, 627, 631, 645, 649, 657, 660, 704, 726, 788, 795], "ζ = 1/2": [32, 42, 67, 94, 103, 119, 137, 145, 151, 163, 170, 170, 177, 184, 203, 214, 220, 227, 243, 252, 292, 307, 313, 317, 318, 322, 340, 343, 393, 408, 411, 425, 442, 451, 463, 473, 486, 486, 524, 534, 560, 564, 599, 604, 617, 629, 650, 656, 659, 684, 688, 712, 792, 793]}, "(ζ, ζ, 0)": {"ζ = 0": [-86, -84, 0, 0, 0, 75, 75, 132, 147, 149, 169, 176, 181, 214, 217, 217, 234, 235, 235, 260, 260, 284, 308, 338, 350, 354, 355, 355, 375, 387, 422, 436, 436, 445, 449, 465, 465, 469, 473, 570, 573, 576, 576, 593, 636, 636, 640, 646, 648, 648, 709, 736, 786, 787], "ζ = 1/3*": [74, 82, 82, 83, 119, 119, 130, 130, 160, 165, 173, 173, 199, 199, 215, 237, 237, 240, 260, 260, 290, 290, 310, 310, 324, 324, 330, 332, 376, 379, 409, 410, 440, 440, 474, 475, 485, 485, 515, 515, 578, 578, 595, 613, 613, 617, 648, 648, 680, 694, 694, 698, 793, 793], "ζ = 1/2": [32, 42, 67, 94, 103, 119, 137, 145, 151, 163, 170, 170, 177, 184, 203, 214, 220, 227, 243, 252, 292, 307, 313, 317, 318, 322, 340, 343, 393, 408, 411, 425, 442, 451, 463, 473, 486, 486, 524, 534, 560, 564, 599, 604, 617, 629, 650, 656, 659, 684, 688, 712, 792, 793]}, "(0, 0, ζ)": {"ζ = 0": [-86, -80, 0, 0, 0, 75, 75, 132, 147, 147, 176, 176, 214, 214, 217, 226, 234, 234, 235, 235, 260, 260, 284, 308, 350, 354, 354, 355, 355, 375, 422, 422, 436, 436, 445, 458, 465, 465, 473, 473, 576, 576, 593, 593, 636, 636, 646, 646, 648, 648, 698, 709, 786, 787], "ζ = 1/4*": [-84, -80, 25, 25, 45, 67, 67, 119, 153, 153, 172, 172, 217, 217, 220, 226, 230, 230, 239, 239, 256, 256, 286, 302, 354, 354, 355, 355, 355, 372, 425, 425, 435, 435, 446, 456, 466, 466, 471, 471, 578, 578, 590, 590, 638, 638, 645, 645, 648, 648, 702, 710, 786, 787], "ζ = 1/2": [-82, -82, 48, 48, 48, 48, 87, 87, 164, 164, 164, 164, 225, 225, 225, 225, 225, 225, 246, 246, 246, 246, 293, 293, 354, 354, 354, 354, 365, 365, 431, 431, 431, 431, 451, 451, 468, 468, 468, 468, 584, 584, 584, 584, 642, 642, 642, 642, 648, 648, 708, 708, 786, 786]}}, "density_of_states": {"bin_width_cm-1": 40, "percent_of_modes": [1, 4, 5, 6, 9, 6, 5, 6, 8, 3, 5, 8, 4, 2, 6, 5, 7, 4, 0, 4], "percent_imaginary": 1.2}, "mean_frequency_cm-1": null, "zero_point_energy_meV_per_atom": null, "vibrational_entropy_J_per_K_mol_atoms": null, "isochoric_heat_capacity_J_per_K_mol_atoms": null}, "ground_state": {"method": "r²SCAN+U", "program": "our DFT code", "energy_above_hull_meV_per_atom": 61, "magnetic_order": "antiferromagnetic"}, "notes_on_the_results": {"notes": ["There are imaginary modes at 2 of the 4 wavevectors that were calculated. The lowest calculated mode is 86i cm⁻¹ at Γ. It has 56% of its kinetic energy on W and 43% on Ti, and moves the atoms mostly along c. Ti moves furthest. So the crystal would distort at 0 K, unless zero-point motion prevents it. Heat can make such a structure stable, which harmonic phonons can't show.", "The optical frequencies at Γ are without the shift of the longitudinal modes, which takes none above the highest.", "The sums over the modes don't count as values, since they need every mode to be real. With every imaginary mode, which is 1.2% of all, taken as a real one of the same size, the sums over the zone give a mean frequency of 376 cm⁻¹, a zero-point energy of 70.0 meV per atom, and at 298 K an entropy of 19.2 and a heat capacity of 18.5 J/(K·mol of atoms). The lowest gap in the spectrum runs from 736 to 786 cm⁻¹.", "The forces are those of its calculated antiferromagnetic order at 0 K."]}, "run_times": {"this_property": ["Our DFT code, r²SCAN+U single point, 48 runs (spin-polarised): from 20 s (18 atoms, 144 k-points) to 82 s (36 atoms, 72 k-points) on 16 vCPUs, summing to 42 min.", "Our DFT code, PBEsol+U single point (18 atoms, 48 k-points, spin-polarised): 9 s on 4 vCPUs (AMD EPYC).", "Our DFT code, PBEsol+U single point (18 atoms, 256 k-points, spin-polarised): 10 s on 16 vCPUs (AMD EPYC).", "Our DFT code, PBEsol+U relaxation (18 atoms, 48 k-points, spin-polarised, 6 steps): 10 s on 16 vCPUs (AMD EPYC).", "Our DFT code, PBEsol+U single point with band energies, 2 runs (18 atoms, 256 k-points, spin-polarised): 11 s (bands at 11 k-points) and 16 s (bands at 72 k-points) on 16 vCPUs (AMD EPYC).", "Our DFT code, PBEsol+U DFPT permittivity and Born charges with their ground state (18 atoms, 75 k-points, further k-points of its own for the field's response, spin-polarised): 32 s on 16 vCPUs (AMD EPYC).", "phonopy, phonon spectrum and thermal properties from given force constants (18 atoms): 5 s on 4 vCPUs (AMD EPYC).", "phonopy, phonon density of states from given force constants (18 atoms): 3 s on 4 vCPUs (AMD EPYC).", "phonopy, phonon dispersion from given force constants (18 atoms): 1 s on 4 vCPUs (AMD EPYC).", "Together these used 11 vCPU-hours."]}}